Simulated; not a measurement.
{"formula": "Hg2CrTa2Se6", "space_group": "C2/m", "property": "plasma frequency and Fermi velocity", "method": {"name": "r²SCAN+rVV10", "program": "The DFT code and BoltzTraP2 26.3.1", "known_error": "In our tests on 28 metals, its plasma frequencies missed the measured ones by 13% in the median and were mostly too high, most of all in the magnets Fe and FeSn, at 1.7 and 2.6 times the measured."}, "notes": ["BoltzTraP2 interpolated the bands from 608 irreducible k-points. The sums over the Fermi surface are at 300 K, without spin–orbit coupling. The plasma frequency is Drude's, unscreened. All electrons are taken to have one mean free path λ, which isn't calculated. Correlations that make electrons heavier are left out.", "These are the figures of the magnetic order that is given, and can change much with that order.", "The remaining notes are on the crystal's structure and ground state.", "Without a U, r²SCAN+rVV10 can turn an insulating sulfide or selenide with moments into a metal, as r²SCAN did GaV₄S₈ in our tests, though most such metals had no gap in HSE06 either.", "r²SCAN+rVV10 can give a metal moments that are too large, or that the real one lacks, and can choose the wrong order."], "caution": "The crystal's structure or ground state is in some doubt; see the notes after the results.", "values": {"plasma_frequency_eV": 1.99, "rms_fermi_velocity_1e5_m_per_s": 4.22, "resistivity_times_mean_free_path_1e-16_ohm_m2": 54.6, "lowest_plasma_frequency_eV": 0.64, "highest_plasma_frequency_eV": 2.41, "resistivity_times_mean_free_path_along_best_axis_1e-16_ohm_m2": 37.9, "resistivity_times_mean_free_path_along_worst_axis_1e-16_ohm_m2": 458, "spin_polarisation_of_current_percent": -100}, "structure": {"cell": {"a": 6.072, "b": 10.513, "c": 9.114, "beta": 104.7}, "sites": [["Hg", "4g", 0, 0.1789, 0], ["Cr", "2c", 0, 0, 0.5], ["Ta", "4h", 0, 0.3331, 0.5], ["Se", "4i", 0.2583, 0, 0.3218], ["Se", "8j", 0.2313, 0.163, 0.6788]], "relaxed_in": "r²SCAN+rVV10", "starting_structure": "a calculated one from the Alexandria database"}, "ground_state": {"method": "r²SCAN+rVV10", "program": "dft", "energy_above_hull_meV_per_atom": 84, "magnetic_order": "ferromagnetic", "kind_of_order_is_decided_in_this_method": false}, "notes_on_the_results": {"notes": ["The plasma frequency is 2.41 eV along a, 2.37 along b and 0.64 normal to the ab plane, with a root mean square of 1.99.", "The resistivity times λ is 37.9 × 10⁻¹⁶ Ω m² along a, 37.9 along b and 458 normal to the ab plane, with a harmonic mean of 54.6.", "The mean plasma frequency is 0.03 eV for the majority spin and 1.99 eV for the minority spin, which add in squares. In these sums the two spins have 0.00 and 0.22 states per eV and atom. With one relaxation time, the current's spin polarisation is 100%, in favour of the minority spin.", "The remaining notes are on the crystal's structure and ground state.", "The crystal's strongest bonds, judged by their lengths, formed layers before its relaxation, and now form a three-dimensional network.", "The magnetic order is undecided, since the lowest states are too close to rank with confidence."]}, "run_times": {"this_property": ["r²SCAN+rVV10 single point with band energies, 6 runs (11 atoms, 336 k-points, spin-polarised): from 53 s (bands at 88 k-points) to 1.9 min (bands at 320 k-points) on 16 vCPUs (Intel Xeon), summing to 8.9 min.", "BoltzTraP2, band interpolation and Boltzmann transport, 3 runs (11 atoms, 12 bands): from 3 s (88 irreducible k-points) to 5 s (608 irreducible k-points) on 4 vCPUs (AMD EPYC), summing to 11 s.", "Together these used 2.4 vCPU-hours."]}}